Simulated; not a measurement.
{"material": "amorphous SiO₂/largely crystalline HfO₂ with an oxide layer of 75% V and 25% Mg", "family": "dipole layers between amorphous silica and largely crystalline hafnia", "design": {"dopant": "Mg", "codopant": "V", "share": 75}, "added_cations_1e14_per_cm2": {"Mg": 1.81, "V": 5.44}, "method": "Learned potentials made this structure. NEP89 quenched the two films, and PET-MAD relaxed them, and then, with every mass set to 25 u, melted the middle of the stack at 5000 K, held it at 3200 K for 4.5 ps, cooled it to 1400 K in 9 ps and then to 100 K, and relaxed it. r²SCAN at 500 eV (PAW, Γ point, dipole correction) then relaxed it for up to 12 steps, towards 0.12 eV/Å. Atoms tagged 0 stayed where the potentials put them, and those tagged 2 moved as one body. The undoped stacks' and crystalline oxides' values were calculated beforehand in the DFT code, with the same PAW files. A threshold shift is the vacuum step of a blank, which is the same stack with a layer of HfO₂, less this stack's.", "check_against_measurements": "This method missed its check: for six elements, differences between mean shifts were 0.32 V off, where 0.25 was allowed and predicting no change gives 0.44. That supports a large change's direction, and not its size. The other quantities are unchecked. No measured shift was compared for V.", "limits": "There is no silicon channel, gate metal or fixed charge, and the layer was put at the interface by hand. The potentials have no explicit long-range electrostatics. PET-MAD's energies favour large dipoles more than r²SCAN's do, so it probably exaggerates differences between layers. The slab's free faces can set its gap. The melt's height is fixed by an assumed volume for each oxide, which the added thickness mostly repeats.", "note": "This is one small glass. Its step scatters from glass to glass by 0.6 to 1.2 V, depending on the layer, so only the mean of many is a prediction. A state's shares are as the DFT code divides it among the atoms, and another division would give other shares.", "zero_of_the_shifts": "The blank only adds HfO₂ to HfO₂, which should shift nothing, yet its vacuum step lies 0.26 ± 0.05 V from that of the stack with no layer, for an unknown cause. So the zero of these shifts is unsure by about that much, and those from the blank were mostly more negative than the measured ones. This layer's mean shift is negative from the blank and positive from the stack with no layer, so the calculation doesn't show which way it moves a threshold.", "threshold_shift_of_all_cells_V": {"mean": -0.154, "standard_error": 0.07, "cells": 122, "mean_from_the_stack_with_no_layer": 0.121}, "r2SCAN": {"vacuum_step_hafnia_less_silica_eV": -1.604, "slab_gap_eV": 1.993, "highest_filled_state_shares": {"Si": 0.04, "O": 0.95, "Hf": 0.0, "V": 0.0, "Mg": 0.01}, "lowest_empty_state_shares": {"Si": 0.01, "O": 0.23, "Hf": 0.01, "V": 0.75, "Mg": 0.0}, "threshold_shift_V": 0.642, "largest_force_left_eV_per_angstrom": 0.08, "dopants": {"Mg": {"effective_coordination_number": 4.06, "oxygen_bond_angstrom": 2.005, "share_of_its_oxygens_on_Si": 0.44, "share_of_its_oxygens_on_Hf": 0.44}, "V": {"effective_coordination_number": 3.77, "oxygen_bond_angstrom": 1.707, "share_of_its_oxygens_on_Si": 0.18, "share_of_its_oxygens_on_Hf": 0.59}}, "Si_O_Si_bridges": 43, "oxygens_on_one_Si": 10, "O_O_bonds": 0}, "structure_from_the_learned_potentials": {"cell_angstrom": [10.5, 10.5, 30.0], "elements": "Si O Si O O Si Si O Si O O O O Si O Si O O O O Si O Si O O Si Si Si O O O O Si O O Si O O O Si O O O Si O Si O O O O O O O Si Si O O O O O O O Si Si Si O Si O O Si O O Hf Hf Hf Hf Hf O O O Hf Hf O Hf Hf O O O O O O Hf O O O O O O Hf Hf O Hf O O O O O O Hf O O O Hf O Hf O Hf Hf O O O O O Hf O Hf O O O O O Hf Hf O Hf Hf O O O O O O O O O V V O O O O O V O Mg O V O O O O O O O V O V Mg O", "tags": "1111001010010000000001011110000101010010101000101011001100011111111100112221222221112211211212121111121211121212221211212212121212211221211121221111111111111111111111111", "positions_angstrom": [[7.286, 4.824, 9.2], [4.155, 3.414, 11.881], [0.788, 1.995, 11.263], [1.366, 9.238, 12.741], [0.617, 8.298, 5.92], [5.634, 7.336, 8.6], [5.588, 4.03, 11.504], [6.863, 6.361, 9.05], [0.008, 9.968, 12.188], [8.092, 10.269, 7.996], [0.619, 5.64, 6.056], [4.825, 7.648, 9.989], [3.835, 1.949, 5.43], [0.667, 4.243, 6.886], [4.625, 6.351, 7.774], [8.202, 0.136, 6.402], [4.425, 3.103, 7.671], [7.179, 9.641, 5.59], [0.771, 4.534, 8.484], [8.822, 2.155, 8.63], [4.677, 1.736, 8.509], [6.125, 4.024, 9.984], [8.435, 2.931, 7.263], [2.506, 9.794, 10.072], [4.935, 0.876, 11.648], [1.254, 4.276, 14.651], [3.746, 1.972, 11.322], [1.352, 7.004, 6.516], [7.817, 1.752, 6.279], [5.42, 7.312, 5.428], [9.778, 3.491, 6.563], [10.404, 9.565, 10.598], [3.579, 0.453, 6.072], [4.317, 9.311, 13.51], [2.006, 3.444, 6.453], [4.008, 6.524, 10.897], [9.753, 10.49, 5.921], [1.272, 7.04, 8.149], [3.139, 7.364, 11.976], [5.799, 8.831, 5.994], [10.259, 3.868, 14.471], [2.869, 7.014, 5.967], [2.288, 1.732, 11.916], [7.788, 0.97, 9.044], [6.238, 1.427, 8.833], [0.658, 9.84, 6.418], [8.728, 4.678, 9.882], [2.009, 0.063, 5.863], [0.41, 6.028, 10.557], [0.725, 9.852, 8.026], [7.659, 0.782, 10.671], [6.925, 0.15, 13.004], [3.978, 0.544, 7.65], [3.627, 3.347, 6.275], [7.786, 9.417, 13.582], [0.819, 1.351, 9.777], [5.976, 8.555, 7.587], [4.214, 4.76, 5.676], [7.401, 4.099, 7.786], [1.303, 5.096, 16.159], [7.516, 7.869, 13.065], [3.708, 2.009, 9.742], [9.861, 4.852, 11.004], [1.411, 5.854, 9.274], [6.572, 1.207, 11.851], [5.173, 5.623, 11.669], [1.065, 10.214, 9.576], [8.962, 5.394, 12.247], [4.566, 9.791, 5.512], [4.319, 6.324, 6.172], [0.225, 3.51, 11.27], [2.919, 5.743, 9.923], [6.836, 4.405, 23.04], [9.423, 2.652, 24.139], [4.173, 9.654, 24.131], [2.525, 7.66, 19.238], [9.425, 9.652, 24.136], [8.276, 0.906, 24.564], [5.427, 6.153, 22.556], [2.705, 6.154, 22.751], [1.589, 4.405, 23.042], [6.08, 6.289, 20.38], [1.544, 7.833, 20.947], [0.097, 2.89, 20.364], [9.422, 6.151, 24.138], [5.467, 4.408, 24.515], [6.659, 8.102, 20.96], [7.592, 0.627, 17.021], [0.216, 7.907, 24.505], [5.761, 5.344, 18.512], [4.026, 0.838, 20.41], [1.589, 7.906, 23.035], [3.085, 6.038, 18.11], [8.275, 4.405, 24.567], [6.604, 2.846, 12.148], [0.216, 4.4, 24.512], [6.42, 4.309, 20.9], [1.175, 1.001, 20.688], [1.696, 7.29, 13.467], [2.468, 0.437, 19.16], [2.642, 1.613, 17.681], [6.838, 7.9, 23.036], [10.196, 7.139, 13.926], [2.702, 2.657, 22.755], [6.538, 0.854, 20.887], [0.61, 6.386, 18.839], [2.65, 7.872, 15.09], [0.178, 2.647, 22.557], [5.174, 2.536, 20.53], [7.957, 6.151, 22.745], [2.287, 3.039, 14.775], [5.424, 2.663, 22.555], [6.84, 0.905, 23.037], [2.702, 9.656, 22.743], [10.462, 9.387, 20.511], [5.465, 0.906, 24.504], [7.63, 0.921, 19.083], [5.235, 9.467, 20.316], [8.276, 7.898, 24.564], [0.93, 3.621, 18.534], [7.952, 2.657, 22.75], [3.026, 7.909, 24.562], [2.992, 0.118, 15.411], [4.173, 2.656, 24.141], [1.179, 9.334, 18.861], [1.587, 0.905, 23.037], [9.36, 4.82, 17.43], [3.026, 0.903, 24.562], [9.348, 7.875, 20.832], [0.175, 9.656, 22.551], [5.467, 7.905, 24.508], [3.435, 2.042, 15.948], [7.778, 4.158, 18.861], [3.025, 4.408, 24.572], [4.174, 6.156, 24.141], [9.982, 6.063, 20.569], [5.425, 9.651, 22.548], [3.66, 9.337, 18.901], [9.116, 4.224, 20.614], [7.297, 3.517, 16.8], [0.182, 6.15, 22.558], [1.144, 4.469, 20.968], [0.216, 0.9, 24.511], [7.949, 9.652, 22.754], [9.089, 0.074, 19.968], [4.161, 4.718, 18.232], [8.652, 6.564, 13.509], [8.995, 2.473, 18.979], [6.299, 9.839, 18.663], [7.417, 7.939, 17.295], [10.427, 1.089, 12.27], [4.353, 7.418, 20.173], [6.755, 9.265, 16.78], [4.135, 3.819, 16.84], [8.705, 4.098, 15.47], [6.349, 2.575, 18.947], [0.528, 5.01, 17.685], [7.5, 9.409, 15.167], [7.97, 6.068, 19.574], [7.964, 5.772, 14.757], [1.826, 5.341, 13.58], [3.82, 3.771, 19.635], [7.959, 2.212, 14.717], [5.098, 8.9, 16.25], [7.01, 2.01, 16.0], [5.376, 1.719, 15.517], [3.804, 9.182, 15.06], [3.238, 9.398, 11.763], [9.322, 9.576, 13.181]]}, "structure_after_r2SCAN": {"cell_angstrom": [10.5, 10.5, 30.0], "elements": "Si O Si O O Si Si O Si O O O O Si O Si O O O O Si O Si O O Si Si Si O O O O Si O O Si O O O Si O O O Si O Si O O O O O O O Si Si O O O O O O O Si Si Si O Si O O Si O O Hf Hf Hf Hf Hf O O O Hf Hf O Hf Hf O O O O O O Hf O O O O O O Hf Hf O Hf O O O O O O Hf O O O Hf O Hf O Hf Hf O O O O O Hf O Hf O O O O O Hf Hf O Hf Hf O O O O O O O O O V V O O O O O V O Mg O V O O O O O O O V O V Mg O", "tags": "1111001010010000000001011110000101010010101000101011001100011111111100112221222221112211211212121111121211121212221211212212121212211221211121221111111111111111111111111", "positions_angstrom": [[7.284, 4.822, 9.204], [4.179, 3.394, 11.897], [0.796, 1.981, 11.279], [1.39, 9.2, 12.777], [0.617, 8.298, 5.92], [5.634, 7.336, 8.6], [5.606, 4.013, 11.51], [6.863, 6.361, 9.05], [0.04, 9.937, 12.205], [8.092, 10.269, 7.996], [0.619, 5.64, 6.056], [4.825, 7.636, 9.997], [3.835, 1.949, 5.43], [0.667, 4.243, 6.886], [4.625, 6.351, 7.774], [8.202, 0.136, 6.402], [4.425, 3.103, 7.671], [7.179, 9.641, 5.59], [0.771, 4.534, 8.484], [8.822, 2.155, 8.63], [4.677, 1.736, 8.509], [6.133, 4.005, 9.987], [8.435, 2.931, 7.263], [2.512, 9.778, 10.093], [4.96, 0.871, 11.672], [1.367, 4.229, 14.85], [3.763, 1.954, 11.336], [1.352, 7.004, 6.516], [7.817, 1.752, 6.279], [5.42, 7.312, 5.428], [9.778, 3.491, 6.563], [10.429, 9.542, 10.616], [3.579, 0.453, 6.072], [4.385, 9.249, 13.534], [2.006, 3.444, 6.453], [4.015, 6.5, 10.901], [9.753, 10.49, 5.921], [1.272, 7.04, 8.149], [3.152, 7.315, 12.008], [5.799, 8.831, 5.994], [10.373, 3.818, 14.658], [2.869, 7.014, 5.967], [2.299, 1.738, 11.925], [7.788, 0.97, 9.044], [6.238, 1.427, 8.833], [0.658, 9.84, 6.418], [8.713, 4.682, 9.919], [2.009, 0.063, 5.863], [0.412, 6.013, 10.562], [0.725, 9.852, 8.026], [7.669, 0.776, 10.671], [6.965, 0.13, 13.016], [3.978, 0.544, 7.65], [3.627, 3.347, 6.275], [7.828, 9.419, 13.651], [0.821, 1.333, 9.794], [5.976, 8.555, 7.587], [4.214, 4.76, 5.676], [7.401, 4.099, 7.786], [1.433, 4.986, 16.39], [7.542, 7.842, 13.228], [3.727, 1.997, 9.757], [9.862, 4.844, 11.026], [1.41, 5.85, 9.274], [6.599, 1.194, 11.868], [5.186, 5.605, 11.67], [1.075, 10.199, 9.581], [9.015, 5.391, 12.306], [4.566, 9.791, 5.512], [4.319, 6.324, 6.172], [0.217, 3.494, 11.291], [2.918, 5.731, 9.927], [6.91, 4.29, 23.267], [9.497, 2.537, 24.365], [4.247, 9.54, 24.358], [2.627, 7.556, 19.472], [9.5, 9.537, 24.363], [8.35, 0.791, 24.791], [5.501, 6.038, 22.782], [2.779, 6.039, 22.978], [1.663, 4.29, 23.269], [6.177, 6.174, 20.601], [1.653, 7.734, 21.175], [0.177, 2.759, 20.577], [9.496, 6.036, 24.365], [5.541, 4.293, 24.742], [6.748, 7.987, 21.182], [7.711, 0.567, 17.216], [0.291, 7.792, 24.731], [5.856, 5.235, 18.729], [4.14, 0.746, 20.6], [1.664, 7.79, 23.262], [3.176, 5.928, 18.332], [8.349, 4.29, 24.793], [6.628, 2.838, 12.166], [0.29, 4.286, 24.739], [6.497, 4.2, 21.133], [1.304, 0.895, 20.909], [1.759, 7.263, 13.549], [2.586, 0.336, 19.36], [2.777, 1.458, 17.834], [6.912, 7.785, 23.263], [10.244, 7.116, 14.005], [2.776, 2.542, 22.981], [6.633, 0.738, 21.097], [0.705, 6.243, 19.068], [2.737, 7.863, 15.147], [0.252, 2.532, 22.783], [5.287, 2.436, 20.742], [8.031, 6.036, 22.971], [2.416, 3.0, 14.94], [5.498, 2.548, 22.782], [6.914, 0.79, 23.263], [2.776, 9.541, 22.97], [10.564, 9.3, 20.727], [5.54, 0.792, 24.73], [7.741, 0.809, 19.306], [5.353, 9.366, 20.51], [8.35, 7.783, 24.791], [1.026, 3.48, 18.751], [8.026, 2.542, 22.977], [3.1, 7.794, 24.788], [3.137, 0.08, 15.466], [4.247, 2.542, 24.368], [1.289, 9.231, 19.087], [1.661, 0.79, 23.264], [9.475, 4.712, 17.619], [3.1, 0.788, 24.789], [9.463, 7.778, 21.014], [0.249, 9.541, 22.778], [5.541, 7.79, 24.734], [3.541, 1.979, 16.117], [7.899, 4.049, 19.045], [3.1, 4.293, 24.798], [4.249, 6.04, 24.367], [10.06, 5.946, 20.794], [5.499, 9.536, 22.775], [3.77, 9.23, 19.133], [9.196, 4.098, 20.814], [7.398, 3.435, 16.971], [0.256, 6.035, 22.784], [1.212, 4.342, 21.19], [0.29, 0.785, 24.737], [8.023, 9.537, 22.981], [9.213, 0.075, 20.304], [4.258, 4.614, 18.431], [8.703, 6.529, 13.605], [9.104, 2.367, 19.141], [6.43, 9.722, 18.846], [7.6, 7.937, 17.311], [10.453, 1.058, 12.288], [4.457, 7.297, 20.377], [6.877, 9.262, 16.88], [4.242, 3.727, 17.028], [8.806, 4.048, 15.632], [6.484, 2.461, 19.168], [0.643, 4.88, 17.908], [7.578, 9.517, 15.242], [8.068, 5.954, 19.788], [8.062, 5.7, 14.857], [1.911, 5.339, 13.803], [3.926, 3.634, 19.814], [8.062, 2.156, 14.868], [5.229, 8.877, 16.315], [7.131, 1.934, 16.166], [5.494, 1.634, 15.712], [3.927, 9.141, 15.106], [3.243, 9.345, 11.783], [9.351, 9.539, 13.193]]}, "run_times": ["melt and quench of 2 cells with the learned potential PET-MAD, 64 runs (169 atoms): 4,422 to 5,879 s each on 4 vCPUs (AMD EPYC).", "r²SCAN relaxation, 128 runs (169 atoms): 109 to 1,428 s each on 16 vCPUs (AMD EPYC, Intel Xeon).", "HSE06 single point, 4 runs (169 atoms): 686 to 1,022 s each on 16 vCPUs (AMD EPYC)."]}